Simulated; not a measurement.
{"material": "Dy on AlN(000-1)", "family": "contacts to nitride semiconductors", "design": {"semiconductor": "AlN", "face": "(000-1)", "contact": "Dy"}, "name": "Dy on AlN(000-1)", "semiconductor": "AlN", "semiconductor_face": "(000-1)", "contact": "Dy", "contact_structure": "hcp", "contact_space_group": "P6_3/mmc", "spin": "none, so any magnetic order is left out", "terminating_element": null, "segregated_element": null, "method": "Periodic cells of alternating semiconductor and contact, each with two interfaces and its own orientation of the contact, which takes the strain. The learned potential PET-MAD chose each cell's endings and arrangement. Our DFT code then relaxed all but the semiconductor's middle in r²SCAN (PAW, 480 eV). That build's own runs of the bulk crystals set its energies and levels against tables of the crystals' lattices, energies of formation and HSE06 band edges. Those tables and the comparison with measurements were made beforehand, with older builds of our DFT code. A barrier joins r²SCAN's Fermi level to the bulk's HSE06 band edges through the electrostatic potential in that middle, with spin–orbit coupling in the valence edge. It is the named face's, and the interface energy is the mean of that face's and the opposite one's. The interface energy is against the bulk semiconductor and the strained contact, whose strain energy is r²SCAN's, at the chemical potentials given, which are in the middle of any range that is left free, and against the pure element for any added atoms. What any stress in that crystal adds to their difference is taken out. The comparison with measurements doesn't test that strain energy. The interface energy with no reservoir has each cell at the potentials that favour it least, of those that the two crystals allow. A relaxation has settled once its forces are under 0.12 eV/Å and the next step promises under 0.03 eV, or once they are under 0.35 eV/Å and two steps have gained under 0.03 eV.", "check_against_measurements": {"summary": "This method failed its comparison with measurements on such contacts. Against published electron barriers of 13 contacts on GaN and AlN, it was 1.16 eV off (root mean square), though studies of n-type and p-type layers differ by more than that among themselves. Within one study, the difference between two contacts was 1.00 eV off, which is worse than the 0.42 eV of predicting none. AlGaN₂, BN, most compounds and interface energies are unchecked. That comparison came before the search was made to favour stoichiometric faces, and a rerun of most of its cases was still worse than predicting none. The calculated gaps of GaN and AlN are 3.15 and 5.61 eV, against a measured 3.43 (Liu et al., MRS Proceedings) and 6.02 (Physical Review B 82, 075208, 2010). So these values are this method's, and aren't known to be a real contact's.", "properties": {}}, "notes": ["with one cell, the barrier is that of the arrangement found, and another search could give a different one", "on this polar face the barrier is rough, as the potential's slope in the semiconductor's middle is followed in a straight line to the face", "the 4f electrons of Dy are held in the core, as for a trivalent atom", "every interface is clean and at 0 K; the search lets the outer 3 to 4 Å of each crystal mix, which for a reactive metal can take up most or all of the contact, as that may be only 11 Å thick", "the search is short and can miss the lowest arrangement, and the barriers have no image lowering or band bending", "the k-mesh is shifted to leave out the zone's centre, so states at a band's very edge aren't sampled; a negative barrier means that the Fermi level lies in the band, and its size is rough", "VASP supplied the band edges' small steps from the k-mesh to the true extrema, and the spin–orbit shift", "the learned potential was given Y in place of Dy", "in choosing the cells, any more or less N than a stoichiometric face has was priced at whichever end of the semiconductor's range of chemical potentials favours it least", "the search could add or remove outer atoms, so the element that meets the contact needn't be the one that usually ends this face"], "caution": "Some of these results are doubtful; see the notes after them.", "electron_barrier_eV": 2.03, "hole_barrier_eV": 3.57, "hse06_band_gap_eV": 5.61, "interface_energy_J_per_m2": 0.08, "interface_energy_with_no_reservoir_J_per_m2": 1.25, "values_are": "means over the cells", "cells_without_a_result": 0, "barrier_standard_error_eV": 0.27, "barrier_standard_error_is": "from the 0.27 eV by which such a contact's cells usually scatter", "chemical_potentials_against_the_elements_eV": {"Al": -1.63, "N": -1.63, "Dy": 0.0}, "cells": [{"contact_face": "(0001)", "contact_strains_percent": [-1.2, -1.2], "area_angstrom2": 33.4, "formula": "Al36Dy18N39", "electron_barrier_eV": 2.03, "hole_barrier_eV": 3.57, "interface_energy_J_per_m2": 0.08, "rough_electron_barrier_at_the_opposite_face_eV": 1.21, "k_mesh": [6, 6, 1], "largest_force_eV_per_angstrom": 0.11, "relaxation_settled": true, "thickest_mixed_layer_angstrom": 0.0, "contact_atoms": 18, "contact_atoms_over_3.6_angstrom_from_the_semiconductors": 12, "structure_from_the_learned_potential": {"lattice_angstrom": [[6.212, 0.0, 0.0], [3.106, 5.38, 0.0], [-2.056, 1.839, 40.493]], "species": ["Dy", "Dy", "Dy", "Dy", "Dy", "Dy", "N", "N", "N", "Al", "Al", "Al", "N", "Al", "N", "N", "N", "Al", "Al", "Al", "Al", "N", "N", "N", "N", "Al", "Al", "Al", "Al", "N", "N", "N", "N", "Al", "Al", "Al", "Al", "N", "N", "N", "N", "Al", "Al", "Al", "Al", "N", "N", "N", "N", "Al", "Al", "Al", "Al", "N", "N", "N", "N", "Al", "Al", "Al", "Al", "N", "N", "N", "N", "Al", "Al", "Al", "Al", "N", "N", "N", "N", "Al", "Al", "Al", "Al", "N", "N", "N", "N", "Dy", "Dy", "Dy", "Dy", "Dy", "Dy", "Dy", "Dy", "Dy", "Dy", "Dy", "Dy"], "cartesian_positions_angstrom": [[6.72, 2.664, -16.482], [3.631, 0.877, -16.485], [3.63, 4.447, -16.478], [7.764, 4.482, -13.184], [1.552, 0.894, -13.17], [4.658, 2.688, -12.698], [5.785, 4.643, -12.172], [5.79, 0.734, -12.173], [2.4, 2.686, -12.174], [6.137, 0.147, -10.36], [6.122, 5.24, -10.359], [1.72, 2.681, -10.36], [1.553, 0.896, -9.725], [4.66, 2.689, -9.52], [4.536, 0.852, -9.629], [6.312, 3.502, -9.626], [3.131, 3.714, -9.629], [1.552, 0.897, -7.804], [6.305, 3.598, -7.711], [4.623, 0.811, -7.712], [3.052, 3.66, -7.713], [4.66, 2.689, -7.334], [1.587, 2.669, -7.141], [6.214, 0.037, -7.141], [6.179, 5.362, -7.142], [0.007, 0.014, -5.243], [7.775, 2.677, -5.243], [6.197, 5.377, -5.244], [4.66, 2.69, -5.289], [4.651, 0.906, -4.708], [6.207, 3.575, -4.708], [1.553, 0.896, -4.668], [3.118, 3.587, -4.708], [4.659, 0.897, -2.781], [6.212, 3.586, -2.781], [1.553, 0.897, -2.781], [3.106, 3.586, -2.781], [0.0, 0.0, -2.193], [7.765, 2.69, -2.193], [6.212, 5.38, -2.193], [4.659, 2.69, -2.193], [0.0, 0.0, -0.294], [7.765, 2.69, -0.294], [6.212, 5.38, -0.294], [4.659, 2.69, -0.294], [4.659, 0.897, 0.294], [6.212, 3.586, 0.294], [1.553, 0.897, 0.294], [3.106, 3.586, 0.294], [4.659, 0.897, 2.193], [6.212, 3.586, 2.193], [1.553, 0.897, 2.193], [3.106, 3.586, 2.193], [0.0, 0.0, 2.781], [7.765, 2.69, 2.781], [6.212, 5.38, 2.781], [4.659, 2.69, 2.781], [-0.0, 0.001, 4.67], [7.766, 2.69, 4.669], [6.214, 5.38, 4.67], [4.66, 2.689, 4.67], [4.659, 0.896, 5.29], [6.211, 3.586, 5.282], [1.553, 0.896, 5.282], [3.106, 3.586, 5.282], [1.553, 0.89, 7.16], [3.112, 3.59, 7.16], [6.205, 3.59, 7.16], [4.659, 0.896, 7.174], [1.553, 2.69, 7.775], [6.207, 5.376, 7.794], [4.658, 2.695, 7.792], [3.111, 5.377, 7.793], [7.765, 2.691, 9.63], [3.125, 0.008, 9.67], [4.657, 2.671, 9.668], [6.198, 0.012, 9.67], [4.66, 0.897, 10.281], [6.207, 3.585, 10.381], [1.556, 0.894, 10.384], [3.108, 3.591, 10.382], [4.668, 4.473, 12.14], [1.563, 2.677, 12.417], [4.672, 0.889, 12.521], [3.638, 2.752, 15.264], [6.708, 4.467, 15.267], [0.584, 0.892, 15.272], [4.676, 4.497, 18.192], [4.674, 0.912, 18.157], [1.57, 2.706, 18.189], [0.528, 0.916, 21.12], [3.641, 2.706, 21.12], [6.748, 4.506, 21.121]]}, "structure_relaxed_in_r2scan": {"lattice_angstrom": [[6.212, 0.0, 0.0], [3.106, 5.38, 0.0], [-2.069, 1.824, 40.12]], "species": ["Dy", "Dy", "Dy", "Dy", "Dy", "Dy", "N", "N", "N", "Al", "Al", "Al", "N", "Al", "N", "N", "N", "Al", "Al", "Al", "Al", "N", "N", "N", "N", "Al", "Al", "Al", "Al", "N", "N", "N", "N", "Al", "Al", "Al", "Al", "N", "N", "N", "N", "Al", "Al", "Al", "Al", "N", "N", "N", "N", "Al", "Al", "Al", "Al", "N", "N", "N", "N", "Al", "Al", "Al", "Al", "N", "N", "N", "N", "Al", "Al", "Al", "Al", "N", "N", "N", "N", "Al", "Al", "Al", "Al", "N", "N", "N", "N", "Dy", "Dy", "Dy", "Dy", "Dy", "Dy", "Dy", "Dy", "Dy", "Dy", "Dy", "Dy"], "cartesian_positions_angstrom": [[6.722, 2.665, -16.457], [3.644, 0.885, -16.459], [3.644, 4.441, -16.443], [7.765, 4.483, -13.211], [1.552, 0.896, -13.19], [4.658, 2.69, -12.871], [5.778, 4.632, -12.167], [5.779, 0.749, -12.167], [2.416, 2.689, -12.168], [6.136, 0.154, -10.384], [6.116, 5.237, -10.383], [1.724, 2.679, -10.384], [1.552, 0.897, -9.722], [4.658, 2.69, -9.719], [4.534, 0.858, -9.628], [6.307, 3.497, -9.628], [3.135, 3.714, -9.627], [1.553, 0.897, -7.818], [6.284, 3.584, -7.737], [4.62, 0.835, -7.737], [3.072, 3.65, -7.736], [4.659, 2.69, -7.26], [1.585, 2.674, -7.142], [6.209, 0.037, -7.143], [6.181, 5.359, -7.141], [0.004, 0.014, -5.256], [7.775, 2.68, -5.256], [6.198, 5.376, -5.255], [4.658, 2.69, -5.299], [4.651, 0.903, -4.692], [6.21, 3.576, -4.692], [1.552, 0.897, -4.665], [3.115, 3.59, -4.692], [4.659, 0.897, -2.781], [6.212, 3.586, -2.781], [1.553, 0.897, -2.781], [3.106, 3.586, -2.781], [0.0, 0.0, -2.193], [7.765, 2.69, -2.193], [6.212, 5.38, -2.193], [4.659, 2.69, -2.193], [0.0, 0.0, -0.294], [7.765, 2.69, -0.294], [6.212, 5.38, -0.294], [4.659, 2.69, -0.294], [4.659, 0.897, 0.294], [6.212, 3.586, 0.294], [1.553, 0.897, 0.294], [3.106, 3.586, 0.294], [4.659, 0.897, 2.193], [6.212, 3.586, 2.193], [1.553, 0.897, 2.193], [3.106, 3.586, 2.193], [0.0, 0.0, 2.781], [7.765, 2.69, 2.781], [6.212, 5.38, 2.781], [4.659, 2.69, 2.781], [-0.0, 0.001, 4.683], [7.765, 2.69, 4.683], [6.212, 5.38, 4.682], [4.659, 2.689, 4.683], [4.659, 0.897, 5.273], [6.212, 3.587, 5.269], [1.554, 0.896, 5.269], [3.106, 3.587, 5.269], [1.554, 0.888, 7.168], [3.114, 3.592, 7.167], [6.204, 3.591, 7.168], [4.659, 0.897, 7.182], [1.553, 2.69, 7.732], [6.21, 5.378, 7.76], [4.658, 2.693, 7.76], [3.109, 5.379, 7.76], [7.764, 2.69, 9.602], [3.117, 0.004, 9.668], [4.657, 2.68, 9.669], [6.205, 0.007, 9.669], [4.66, 0.897, 10.228], [6.213, 3.582, 10.318], [1.557, 0.901, 10.319], [3.101, 3.588, 10.319], [4.666, 4.483, 12.185], [1.561, 2.689, 12.382], [4.666, 0.897, 12.489], [3.628, 2.746, 15.196], [6.698, 4.452, 15.193], [0.582, 0.88, 15.197], [4.677, 4.478, 18.067], [4.673, 0.893, 17.973], [1.57, 2.688, 18.055], [0.516, 0.909, 20.87], [3.644, 2.681, 20.874], [6.745, 4.503, 20.873]]}}], "notes_on_the_results": {"notes": ["in cell 1 the two interfaces together hold much more N than the semiconductor's formula gives, as the search could add and remove atoms; a real contact with less N to draw on could have another barrier", "a thin film of so reactive a metal may not keep the strain whose energy is taken out of the interface energy, and that strain energy is worth about 0.01 J/m², or 1% of a typical 1 J/m²", "the search could add or remove atoms at the chemical potentials given, as if from a reservoir, and the interface energy includes what that gained; had the two crystals been their only source, with pure elements left over, the same cells would give 1.25 J/m², or less if those elements reacted in turn", "the bulk lattices, and any relaxation that isn't's, with its printed forces, are from older builds, which hold a lanthanide's 4f shell in the core by other PAW files: pslibrary's, with an added f projector"]}, "run_times": ["structure search with the learned potential PET-MAD (93 atoms): 461 s on 16 vCPUs (AMD EPYC).", "r²SCAN relaxation in our DFT code (93 atoms): 335 s on 16 vCPUs (Intel Xeon).", "r²SCAN single point of a contact's cell in our DFT code (93 atoms): 126 s on 16 vCPUs (Intel Xeon).", "r²SCAN single point of the bulk semiconductor in our DFT code (4 atoms): 5 s on 16 vCPUs (Intel Xeon).", "r²SCAN single points of the bulk references in our DFT code (4 atoms): 5 s on 8 vCPUs (AMD EPYC).", "r²SCAN single points of the bulk references in our DFT code, 3 runs (1 to 2 atoms): 4 to 7 s each on 16 vCPUs (AMD EPYC).", "r²SCAN relaxation of the bulk contact, strained and unstrained, in our DFT code (2 atoms): 32 s on 4 vCPUs (Intel Xeon)."]}